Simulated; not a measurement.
{"formula": "Ba2Ca2BiSbO", "space_group": "I4mm", "property": "electronic permittivity and Born charges", "method": {"name": "HSE06 perturbation theory, with the ions held, on the structure from r²SCAN+rVV10", "program": "dft", "known_error": "In our tests of HSE06 on 19 crystals without moments, the electronic permittivity was typically 2% from the measured one, and at worst 35% too low."}, "notes": ["The indices and the reflectance, at normal incidence, hold well below the gap and above the vibrations, and the polarisability is by Clausius and Mossotti's relation. A single permittivity is a mean over directions, and the single index and the reflectance follow from the mean electronic permittivity. The principal indices are listed lowest first, and the birefringence is their spread.", "Tensors have x along a and y in the plane of a and b, and a Born tensor is that of the atom at its site's listed position, with a row for each direction of the field. An element's sites are numbered in the structure's order.", "The structure's stability wasn't tested in HSE06.", "The remaining notes are on the crystal's structure and ground state.", "The ground state's two gaps alone don't show whether spin–orbit coupling has inverted the bands.", "Without spin–orbit coupling, the gap in r²SCAN+rVV10 of a compound of Pb, Bi or Po can be far wider than the real one, as it is in PbTe and Bi₂Te₃.", "With spin–orbit coupling a gap in r²SCAN+rVV10 is usually too narrow, unless the bands are inverted, so it needn't be nearer the real one than the gap without."], "caution": "Some of these results are doubtful; see the notes after them.", "structure": {"cell": {"a": 4.908, "c": 17.73}, "sites": [["Ba", "2a", 0, 0, 0], ["Ba", "2a", 0, 0, 0.3293], ["Ca", "4b", 0, 0.5, 0.1623], ["Bi", "2a", 0, 0, 0.7914], ["Sb", "2a", 0, 0, 0.5368], ["O", "2a", 0, 0, 0.1616]], "relaxed_in": "r²SCAN+rVV10", "starting_structure": "a calculated one from the Open Quantum Materials Database"}, "values": {"electronic_permittivity": 8.05, "refractive_index": 2.84, "principal_refractive_indices": [2.663, 2.921, 2.921], "birefringence": 0.258, "reflectance_below_the_gap": 0.229, "electronic_polarisability_Å3_per_formula_unit": 35.8, "electronic_permittivity_tensor": [[8.53, 0, 0], [0, 8.53, 0], [0, 0, 7.09]], "born_charges_e": [{"site": "Ba1", "mean": 2.59, "tensor": [[2.69, 0, 0], [0, 2.69, 0], [0, 0, 2.39]]}, {"site": "Ba2", "mean": 2.52, "tensor": [[2.69, 0, 0], [0, 2.69, 0], [0, 0, 2.18]]}, {"site": "Ca", "mean": 2.22, "tensor": [[2.72, 0, 0], [0, 1.86, 0], [0, 0, 2.08]]}, {"site": "Bi", "mean": -3.09, "tensor": [[-3.28, 0, 0], [0, -3.28, 0], [0, 0, -2.71]]}, {"site": "Sb", "mean": -3.27, "tensor": [[-3.38, 0, 0], [0, -3.38, 0], [0, 0, -3.03]]}, {"site": "O", "mean": -3.2, "tensor": [[-3.3, 0, 0], [0, -3.3, 0], [0, 0, -2.98]]}]}, "ground_state": {"method": "r²SCAN+rVV10", "program": "dft", "energy_above_hull_meV_per_atom": 1, "magnetic_order": "none"}, "notes_on_the_results": {"notes": ["Those differ slightly, which adds to the error of any difference between the runs, and can by itself fail a check.", "The field's k-mesh was a little too coarse. So HSE06's response is corrected by two thirds of the change that r²SCAN shows from that mesh to a converged one, since HSE06's electronic permittivity changed by about that share in our tests. Uncorrected, the mean electronic permittivity is 7.86.", "Where the gap without exact exchange is narrow or closed, as it is here, HSE06's electronic permittivity can be far off.", "Spin–orbit coupling more than halves the gap in r²SCAN+rVV10, so these values, which leave it out, may be far off."]}, "run_times": {"this_property": ["HSE06 single point (7 atoms, 75 k-points): 19 s on 16 vCPUs (AMD EPYC).", "HSE06 DFPT permittivity and Born charges with their ground state, 2 runs (7 atoms): 11 min (75 k-points) and 26 min (147 k-points) on 32 vCPUs (AMD EPYC).", "r²SCAN DFPT permittivity and Born charges with their ground state (7 atoms, 75 k-points): 2.6 min on 4 vCPUs (AMD EPYC).", "r²SCAN DFPT permittivity and Born charges with their ground state (7 atoms, 147 k-points): 81 s on 16 vCPUs (AMD EPYC).", "r²SCAN DFPT permittivity and Born charges with their ground state (7 atoms, 243 k-points, further k-points of its own for the field's response): 44 s on 16 vCPUs (AMD EPYC).", "Together these used 20 vCPU-hours."]}}